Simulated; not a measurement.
{"formula": "MnSi", "space_group": "P2_13", "property": "an error bar on a formation energy", "method": {"name": "BEEF-vdW's ensemble, starting from the crystal as relaxed in r²SCAN", "program": "VASP 6.6.1", "settings": {"compare": "elements"}, "run_in": "BEEF-vdW", "as_run": ["Energies in BEEF-vdW, by VASP. Each spread is one standard deviation over its ensemble of functionals, with the structures and densities held.", "The crystal was relaxed again in BEEF-vdW, from its ground state's magnetic order, and its volume fell by 2.5%."], "by_quantity": ["formation energy: BEEF-vdW, with its ensemble's spread"], "in_general": "The crystal, its elements and competing phases are relaxed in BEEF-vdW, a trained functional with an ensemble of variants (Wellendorff et al., 2012). Of our 124 nonmagnetic compounds, 65% had a measured enthalpy within one spread. BEEF-vdW's formation enthalpies were 0.18 eV per atom too shallow for insulators, 0.12 for carbides, nitrides and borides, and about right for intermetallics. The spread misses errors that all variants share, as in NiO. VASP gives the energies, their parts, forces and stresses, and ASE makes the ensemble's members from the parts. Our own scripts step the structures to their minima, take differences between phases, and work out the members' spread and shares."}, "notes": ["Energies in BEEF-vdW, by VASP. Each spread is one standard deviation over its ensemble of functionals, with the structures and densities held.", "It wasn't set against any competing phase.", "All the ensemble's functionals are GGAs, so its spread leaves out what a U or exact exchange would do to d or f electrons with moments. Our 124 test compounds had no moments."], "values": {"formation_energy_in_BEEF-vdW_in_eV_per_atom": -0.446, "spread_of_the_formation_energy_over_BEEF-vdW's_ensemble_in_eV_per_atom": 0.222}, "structure": {"cell": {"a": 4.556}, "sites": [["Mn", "4a", 0.1109, 0.1109, 0.1109], ["Si", "4a", 0.4047, 0.4047, 0.4047]], "relaxed_in": "r²SCAN", "starting_structure": "a measured one from the Crystallography Open Database"}, "notes_on_the_results": {"notes": ["The crystal was relaxed again in BEEF-vdW, from its ground state's magnetic order, and its volume fell by 2.5%.", "Formation energy: −0.446 eV per atom, with a spread of 0.222, from α-Mn (space group I-43m, taken as ferrimagnetic, unlike the real metal) and Si (space group Fd-3m)."], "on_the_method": {"uncertainty_of_the_calculation": {"formation energy": "0.22 eV per atom"}}}, "run_times": {"this_calculation": ["VASP, BEEF-vdW single point, 2 runs (8 atoms, spin-polarised): 28 s (54 k-points, light settings) and 1.9 min (500 k-points) on 16 vCPUs.", "The learned potential PET-OMat, finite-difference Hessian to precondition DFT's relaxation (8 atoms): 9 s on 4 vCPUs (AMD EPYC).", "VASP, BEEF-vdW relaxation (8 atoms, 250 k-points, spin-polarised, 4 steps): 2.2 min on 16 vCPUs (Intel Xeon).", "VASP, BEEF-vdW single point with its error ensemble, 2 runs: 25 s (2 atoms, 8×8×8 k-mesh) and 69 s (8 atoms, 500 k-points, spin-polarised) on 16 vCPUs.", "VASP, BEEF-vdW single point with its error ensemble (29 atoms, 6×6×6 k-mesh, spin-polarised): 30 min on 32 vCPUs (AMD EPYC).", "Together these used 18 vCPU-hours."]}}